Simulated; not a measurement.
{"formula": "C10H16N2S4", "space_group": "P-1", "property": "electric field gradients and quadrupole couplings", "method": {"name": "r²SCAN+rVV10", "program": "dft", "known_error": "In our tests on 74 crystals, 83 quadrupole couplings of various elements lay typically 10% from the measured ones, and within 25% four times in five, though small ones can be far off."}, "notes": ["The gradients are for atoms at rest. Vzz is the tensor's principal value of largest size. A coupling is the size of eQVzz/h, for the isotope's tabulated quadrupole moment Q (Stone, IAEA, INDC(NDS)-0833, 2021). A site's number counts its element's sites in the structure's order.", "Our tests had no ²H, and no ¹⁴N in a molecule. Where water or a CH₃, NH₃ or NH₄ group turns, a measured coupling is an average, and can be far smaller.", "The remaining notes are on the crystal's structure and ground state.", "In a crystal of molecules, the gap in r²SCAN+rVV10 was typically 35 to 45% narrower than by G₀W₀ in our tests."], "caution": "Some of these results are doubtful; see the notes after them.", "values": {"sites": {"C1": {"Vzz_1e21_V_per_m2": 3.39, "asymmetry": 0.09}, "C2": {"Vzz_1e21_V_per_m2": 1.96, "asymmetry": 0.86}, "C3": {"Vzz_1e21_V_per_m2": 0.85, "asymmetry": 0.83}, "C4": {"Vzz_1e21_V_per_m2": 1.96, "asymmetry": 0.96}, "C5": {"Vzz_1e21_V_per_m2": 3.53, "asymmetry": 0.16}, "C6": {"Vzz_1e21_V_per_m2": 1.0, "asymmetry": 0.8}, "C7": {"Vzz_1e21_V_per_m2": 3.28, "asymmetry": 0.05}, "C8": {"Vzz_1e21_V_per_m2": 1.1, "asymmetry": 0.93}, "C9": {"Vzz_1e21_V_per_m2": 3.57, "asymmetry": 0.17}, "C10": {"Vzz_1e21_V_per_m2": 0.98, "asymmetry": 0.82}, "H1": {"Vzz_1e21_V_per_m2": 2.68, "asymmetry": 0.05, "isotope": "2H", "quadrupole_coupling_size_MHz": 0.186, "highest_NQR_line_MHz": 0.141}, "H2": {"Vzz_1e21_V_per_m2": 2.75, "asymmetry": 0.05, "isotope": "2H", "quadrupole_coupling_size_MHz": 0.19, "highest_NQR_line_MHz": 0.145}, "H3": {"Vzz_1e21_V_per_m2": 2.79, "asymmetry": 0.02, "isotope": "2H", "quadrupole_coupling_size_MHz": 0.193, "highest_NQR_line_MHz": 0.146}, "H4": {"Vzz_1e21_V_per_m2": 2.76, "asymmetry": 0.02, "isotope": "2H", "quadrupole_coupling_size_MHz": 0.191, "highest_NQR_line_MHz": 0.144}, "H5": {"Vzz_1e21_V_per_m2": 2.66, "asymmetry": 0.07, "isotope": "2H", "quadrupole_coupling_size_MHz": 0.184, "highest_NQR_line_MHz": 0.141}, "H6": {"Vzz_1e21_V_per_m2": 2.58, "asymmetry": 0.04, "isotope": "2H", "quadrupole_coupling_size_MHz": 0.179, "highest_NQR_line_MHz": 0.136}, "H7": {"Vzz_1e21_V_per_m2": 2.69, "asymmetry": 0.06, "isotope": "2H", "quadrupole_coupling_size_MHz": 0.186, "highest_NQR_line_MHz": 0.142}, "H8": {"Vzz_1e21_V_per_m2": 2.71, "asymmetry": 0.01, "isotope": "2H", "quadrupole_coupling_size_MHz": 0.187, "highest_NQR_line_MHz": 0.141}, "H9": {"Vzz_1e21_V_per_m2": 2.67, "asymmetry": 0.02, "isotope": "2H", "quadrupole_coupling_size_MHz": 0.184, "highest_NQR_line_MHz": 0.139}, "H10": {"Vzz_1e21_V_per_m2": 2.84, "asymmetry": 0.02, "isotope": "2H", "quadrupole_coupling_size_MHz": 0.196, "highest_NQR_line_MHz": 0.148}, "H11": {"Vzz_1e21_V_per_m2": 2.72, "asymmetry": 0.06, "isotope": "2H", "quadrupole_coupling_size_MHz": 0.188, "highest_NQR_line_MHz": 0.144}, "H12": {"Vzz_1e21_V_per_m2": 2.8, "asymmetry": 0.01, "isotope": "2H", "quadrupole_coupling_size_MHz": 0.193, "highest_NQR_line_MHz": 0.145}, "H13": {"Vzz_1e21_V_per_m2": 2.82, "asymmetry": 0.02, "isotope": "2H", "quadrupole_coupling_size_MHz": 0.195, "highest_NQR_line_MHz": 0.147}, "H14": {"Vzz_1e21_V_per_m2": 2.64, "asymmetry": 0.02, "isotope": "2H", "quadrupole_coupling_size_MHz": 0.182, "highest_NQR_line_MHz": 0.138}, "H15": {"Vzz_1e21_V_per_m2": 2.66, "asymmetry": 0.05, "isotope": "2H", "quadrupole_coupling_size_MHz": 0.184, "highest_NQR_line_MHz": 0.14}, "H16": {"Vzz_1e21_V_per_m2": 2.7, "asymmetry": 0.05, "isotope": "2H", "quadrupole_coupling_size_MHz": 0.186, "highest_NQR_line_MHz": 0.142}, "N1": {"Vzz_1e21_V_per_m2": -7.45, "asymmetry": 0.03, "Vzz_axis": "at 89° to its shortest bond (to C)", "isotope": "14N", "quadrupole_coupling_size_MHz": 3.68, "highest_NQR_line_MHz": 2.79}, "N2": {"Vzz_1e21_V_per_m2": -7.5, "asymmetry": 0.06, "Vzz_axis": "at 89° to its shortest bond (to C)", "isotope": "14N", "quadrupole_coupling_size_MHz": 3.71, "highest_NQR_line_MHz": 2.83}, "S1": {"Vzz_1e21_V_per_m2": -23.6, "asymmetry": 0.8, "isotope": "33S", "quadrupole_coupling_size_MHz": 39.5, "highest_NQR_line_MHz": 21.8}, "S2": {"Vzz_1e21_V_per_m2": -23.8, "asymmetry": 0.81, "isotope": "33S", "quadrupole_coupling_size_MHz": 39.9, "highest_NQR_line_MHz": 22.0}, "S3": {"Vzz_1e21_V_per_m2": -18.3, "asymmetry": 0.99, "isotope": "33S", "quadrupole_coupling_size_MHz": 30.7, "highest_NQR_line_MHz": 17.7}, "S4": {"Vzz_1e21_V_per_m2": 18.6, "asymmetry": 0.9, "isotope": "33S", "quadrupole_coupling_size_MHz": 31.1, "highest_NQR_line_MHz": 17.5}}}, "structure": {"cell": {"a": 8.007, "b": 9.266, "c": 10.286, "alpha": 113.63, "beta": 97.18, "gamma": 107.27}, "sites": [["C", "2i", 0.007, 0.3271, 0.2531], ["C", "2i", 0.0293, 0.0527, 0.2009], ["C", "2i", 0.1551, 0.6196, 0.7351], ["C", "2i", 0.1933, 0.7658, 0.31], ["C", "2i", 0.2733, 0.9228, 0.8341], ["C", "2i", 0.315, 0.7799, 0.8505], ["C", "2i", 0.3867, 0.6366, 0.167], ["C", "2i", 0.4108, 0.3421, 0.6283], ["C", "2i", 0.4494, 0.7278, 0.4313], ["C", "2i", 0.5045, 0.4569, 0.7935], ["H", "2i", 0.0685, 0.3468, 0.1692], ["H", "2i", 0.1149, 0.3896, 0.3564], ["H", "2i", 0.1365, 0.5084, 0.7531], ["H", "2i", 0.1732, 0.5876, 0.6246], ["H", "2i", 0.268, 0.5517, 0.0712], ["H", "2i", 0.3208, 0.9431, 0.745], ["H", "2i", 0.3277, 0.0425, 0.9366], ["H", "2i", 0.3148, 0.7946, 0.9614], ["H", "2i", 0.2869, 0.2375, 0.6098], ["H", "2i", 0.3733, 0.4107, 0.5724], ["H", "2i", 0.3657, 0.6542, 0.477], ["H", "2i", 0.4466, 0.7805, 0.8336], ["H", "2i", 0.4086, 0.4754, 0.8592], ["H", "2i", 0.4026, 0.4181, 0.1865], ["H", "2i", 0.471, 0.738, 0.1463], ["H", "2i", 0.4895, 0.1394, 0.4836], ["N", "2i", 0.0727, 0.8566, 0.7933], ["N", "2i", 0.3306, 0.713, 0.3012], ["S", "2i", 0.1058, 0.163, 0.8363], ["S", "2i", 0.0695, 0.7206, 0.1271], ["S", "2i", 0.1327, 0.8546, 0.4605], ["S", "2i", 0.2527, 0.1241, 0.2299]], "relaxed_in": "r²SCAN+rVV10", "starting_structure": "a measured one from the Crystallography Open Database"}, "ground_state": {"method": "r²SCAN+rVV10", "program": "dft", "energy_above_hull_meV_per_atom": 144, "magnetic_order": "none"}, "notes_on_the_results": {"notes": ["By Löwdin's projections, N1's p orbital along the axis of Vzz holds 1.51 electrons, and the two across it 1.18 each on average; N2's p orbital along the axis of Vzz holds 1.52 electrons, and the two across it 1.18 each on average. These counts move charge from anions to cations, so they compare only between sites with like neighbours, and to about 0.03 electron. In our tests such counts followed large changes of a gradient, but not always those of about 10%.", "Where the asymmetry is near 1, Vzz's sign and axis say little.", "The remaining notes are on the crystal's structure and ground state.", "Its volume ends 8% smaller than in the measured structure from which it began. The calculation leaves out thermal and zero-point expansion."]}, "run_times": {"this_property": ["r²SCAN+rVV10 single point with electric field gradients (64 atoms, 72 k-points): 16 s on 16 vCPUs (AMD EPYC).", "r²SCAN+rVV10 single point (64 atoms, 72 k-points): 50 s on 16 vCPUs (Intel Xeon).", "Together these used 18 vCPU-minutes."]}}